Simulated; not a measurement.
{"step": "Ir(C2H4)2(acac)* → Ir(CH3C(O)CC(CH3)O)(C2H4)2* + H*", "covered_by": "CH3*, 12 in the cell, or 6.6 a nm²", "abbreviations": {"acac": "acetylacetonate, C5H7O2"}, "face": "Ir(211)", "about": "Part of a network of reactions for the thermal atomic layer deposition of Ir on itself. The slab was cut from the crystal at rev-vdW-DF2's lattice (a = 3.859 Å), and is 8.5 Å thick, with its lowest 50% of atoms held. It has (111) terraces three atoms wide, between (100) steps. In rev-vdW-DF2's tests of this slab with Cl, CO and an adatom, a finer k-mesh than the energies' moved an energy of adsorption by up to 0.008 eV (0.4%), a wider cell (where the site was the same) by 0.009 eV (0.5%), and more held layers by 0.02 eV (1.2%), where the percentages are of those energies' mean size.", "method": "Plane-wave PAW DFT in our DFT code. rev-vdW-DF2 made the structures and vibrations, from starts that learned potentials proposed, and r²SCAN+rVV10, optB88-vdW and RPBE are single points on those structures. optB88-vdW is close kin to rev-vdW-DF2, so their agreement shows little. RPBE has no dispersion, so it binds large fragments too weakly, to the slab and to each other. A star marks what is adsorbed. Energies are electronic, with no zero-point energy unless they say so. PET-MAD ran with D3 dispersion. The slab is Ir120, with its lowest 60 atoms held, in a cell of 1.82 nm² by 27.5 Å, with a dipole correction. Its k-mesh is 2×2 shifted for structures and 2×2 shifted for energies, which are extrapolated from a Gaussian smearing of 0.2 eV. Each energy had a search for lower electronic states. rev-vdW-DF2's also tested for a magnet, and the other methods have spin only where it found one. In a bond or a structure the slab's atoms are marked (s) and the layer's (l), and z is from the slab's highest atom under the layer alone. Atoms count as bonded within 1.22 times the sum of their covalent radii plus 0.1 Å, and hollows of different stacking aren't told apart. Wavenumbers are with the slab held still, so by the reduced mass the stretch of a bond to one of its atoms is too low, by up to about half where that atom is much the lighter. The layer is held still too, so the stretch of a heavy atom's bond to one of its light atoms can be several times too low. The layer's copies are spectators, and whatever the equation names is added to them. Every structure has that same count, which stay whole on the slab but are arranged anew, and its energy is taken against the layer alone, as its own search arranged it, which needn't be the lowest way. What is added can squeeze the spectators into the rest of a small cell, which can cost more than on a wide face at this coverage. Only a metal atom that is added, bare or in a complex, may bond to spectators, and not if one of its ligands is their like. Any other bond to one counts as another species, and so as another step. Whether such a layer would form, or last at a process's temperature, isn't tested here. Each reactant and product is at its lowest found, in a cell of its own with the whole layer. But Ir(C2H4)2(acac)* was sought by landing the free molecule, so a lower form may lie behind a barrier. A path may pass through such a form, and the values still count from the given one.", "the_layer_alone_in_rev-vdW-DF2": {"copies_by_their_bonds": {"C to 1 Ir": 10, "C to 2 Ir; H to 1 Ir": 2}}, "search": "The learned potential PET-MAD began 18 scans and 40 guesses with the bonds half made, tried tops in 64 further arrangements of the spectators, and refined the lowest. Another search began from a low pose of Ir(C2H4)2(acac)* that DFT had relaxed. DFT tried only the lowest few paths, and a lower one may exist. Moves between sites, of the spectators too, are taken to be faster than the step.", "known_errors": ["Against 15 barriers of small molecules on Ru, Rh, Ir and NiAl, derived from measurements (three are those of functionals that match molecular beams, one of them RPBE), the mean absolute error was 0.41 eV (46% of the mean size) in rev-vdW-DF2, 0.50 (55%) in r²SCAN+rVV10, 0.35 (39%) in optB88-vdW and 0.16 (18%) in RPBE. On average rev-vdW-DF2 put the 7 from the gas 0.56 eV (77%) too low, the 5 splittings on the surface 0.29 eV (31%) too low and the 3 recombinations 0.28 eV (22%) too high. In rev-vdW-DF2, 29 differences between them of over 0.2 eV (0.87 on average) were 58% off, and 86% had the right sign. So rev-vdW-DF2 missed our pass mark (0.2 eV and 25%, with differences under 50% off and 85% right in sign). RPBE met it. Trends between faces are barely tested. No measured case had a halogen, a precursor or a large ligand, or was on Mo or a silicide.", "In all 26 whole reactions that were checked against tabulated enthalpies (of metal halides, carbonyls and RuO₄), all four methods put the way from the gaseous precursor to the film too far uphill, by a mean 1.6 to 1.9 eV a molecule (47% to 57% of the mean size). Their spread doesn't show this error, and how it's shared among the steps is unknown.", "That check is of clean faces. Among spectators only two values were checked, water's binding among O on Ru and CO's barrier to burning among O on Rh (with 0.44 of a layer, against the measured 0.5), and the mean absolute error was 0.18 eV (20% of the mean size) in rev-vdW-DF2, 0.33 (37%) in r²SCAN+rVV10, 0.18 (21%) in optB88-vdW and 0.27 (30%) in RPBE. These are too few for a pass.", "A lower arrangement may exist. A fragment that is no step's reactant has seldom had such a start.", "Of 161 random states and tops on covered faces, a search twice as long from another seed found one lower by over 0.1 eV for 29 (18%), by 1.12 eV at most, and only a higher one for 25. It found one for 1 of the 2 that had none.", "In 14 random cases with no spin in the narrower cells, VASP's r²SCAN+rVV10 gave the saddles' heights over their two ends within 0.008 eV of this program's on average (1.0% of their mean size), and 0.04 eV at worst."], "outcome": "The top is a saddle that was converged on DFT's forces, with a negative curvature along its mode. DFT relaxations from its two sides gave the structures before and after it. Those could stop at 0.05 eV/Å, so either may be a shelf and no true minimum. It's the highest point of a path of several stages, not all of which DFT followed.", "top_above_the_reactants_eV": {"covered": {"rev-vdW-DF2": 1.53, "r²SCAN+rVV10": 1.23, "optB88-vdW": 1.75, "RPBE": 4.15, "range": "2.92 eV, 135% of their mean size (0.52 eV without RPBE)"}, "clean": {"rev-vdW-DF2": 0.83, "r²SCAN+rVV10": 0.93, "optB88-vdW": 0.8, "RPBE": 0.57}}, "top_above_the_free_molecule_eV": {"covered": {"rev-vdW-DF2": 0.78, "r²SCAN+rVV10": 0.34, "optB88-vdW": 0.74, "RPBE": 4.56, "range": "4.22 eV, 263% of their mean size (0.44 eV without RPBE)", "signs": "agree"}, "clean": {"rev-vdW-DF2": -2.37, "r²SCAN+rVV10": -2.98, "optB88-vdW": -2.3, "RPBE": 0.11}}, "rise_of_the_top_from_the_clean_face_eV": {"rev-vdW-DF2": 3.15, "r²SCAN+rVV10": 3.32, "optB88-vdW": 3.04, "RPBE": 4.45, "range": "1.41 eV, 40% of their mean size (0.28 eV without RPBE)", "signs": "agree"}, "rates": {"about": "By transition-state theory, at kT/h over the highest in free energy of the top and the two sides, with no tunnelling, diffusion or count of equivalent paths. Where two fragments meet, a constant is per site, and is to be multiplied by both coverages. The adsorbate's atoms vibrate harmonically on a rigid slab, with imaginary modes and those under 50 cm⁻¹ raised to that, which understates the entropy of what is loosely bound. They leave out the layer's own vibrations and the entropy of its arrangements. The products apart have no energy here, so no rise to them is counted.", "°C": [200, 300, 400], "forward": {"rev-vdW-DF2_zero_point_change_to_the_top_eV": -0.22, "rev-vdW-DF2_prefactor_over_the_top_at_300_°C_per_s": "3.0e+11", "log10_rate_constant_per_s": {"rev-vdW-DF2": [-2.6, -0.1, 1.7], "r²SCAN+rVV10": [0.6, 2.6, 4.0], "optB88-vdW": [-5.0, -2.0, 0.1], "RPBE": [-30.6, -23.1, -17.9], "range": [31.2, 25.7, 21.9], "range_without_RPBE": [5.6, 4.6, 3.9]}}, "from_the_gas": {"about": "Of an ideal gas that is trapped at every collision, and then either leaves or takes this step, on 15 sites a nm². It assumes a free way to where the path begins, which may be a ready hole in the layer, so the real chance may be orders of magnitude lower.", "collisions_per_site_and_s_at_10_Pa": [4300.0, 3900.0, 3600.0], "log10_chance_per_collision_if_the_way_in_is_free": {"rev-vdW-DF2": [-13.7, -12.4, -11.4], "r²SCAN+rVV10": [-9.0, -8.5, -8.1], "optB88-vdW": [-13.3, -12.0, -11.1], "RPBE": [-54.0, -45.6, -39.7], "range": [45.0, 37.1, 31.6], "range_without_RPBE": [4.7, 3.9, 3.3]}}}, "in_rev-vdW-DF2": {"apart": {"Ir(C2H4)2(acac)*": "it lies clear of the slab"}, "along_the_path": {"before": {"eV_against_the_top_on_the_structures_mesh": -0.08, "parting_C20–H21_Å": 1.2, "bonded": "Ir to 3 Ir; C to 2 Ir; H to 1 Ir"}, "top": {"eV_against_the_top_on_the_structures_mesh": 0.0, "parting_C20–H21_Å": 1.48, "bonded": "Ir to 3 Ir; C to 2 Ir; H to 1 Ir"}, "after": {"eV_against_the_top_on_the_structures_mesh": -0.97, "parting_C20–H21_Å": 2.68, "bonded": "Ir to 3 Ir; C to 2 Ir; H to 2 Ir"}}, "at_the_top": {"bonds_to_the_slab_Å": {"Ir1–Ir(s)": [2.58, 2.66, 2.69], "C20–Ir(s)": [2.15, 2.21], "H21–Ir(s)": [1.64]}, "own_bonds_Å": {"Ir1–C2": 2.2, "Ir1–C5": 2.17, "C2–C5": 1.41, "Ir1–C8": 2.16, "Ir1–C11": 2.2, "C8–C11": 1.41, "C14–C18": 1.52, "C18–O19": 1.22, "C18–C20": 1.53, "C20–C22": 1.5, "C22–C23": 1.5, "Ir1–O27": 2.25, "C22–O27": 1.25}, "bader_charge_e": -0.06, "bader_charges_e": {"Ir1": 0.44, "C2": -0.09, "C5": -0.09, "C8": -0.1, "C11": -0.09, "C14": -0.01, "C18": 0.97, "O19": -1.11, "C20": -0.25, "C22": 0.84, "C23": -0.01, "O27": -1.07}, "work_function_eV": {"the_layer_alone": 4.72, "with_it": 4.32}, "wavenumbers_cm-1": "627i 60 71 82 99 108 116 122 133 137 166 169 181 187 192 208 216 227 273 288 294 357 373 382 454 464 471 488 547 557 623 645 706 715 764 793 797 877 893 895 934 939 948 959 972 974 986 999 1114 1164 1173 1192 1205 1207 1325 1331 1385 1398 1403 1412 1428 1433 1461 1484 1523 1661 2001 2852 2928 2946 2987 3012 3016 3025 3047 3058 3060 3079 3099 3105 3141", "to_the_nearest_spectators_Å": ["H3–H(l) 1.92", "H21–H(l) 1.98", "O19–H(l) 2.13"], "structure_Å": "Ir1 0.00 0.00 1.78; C2 1.80 0.05 3.05; H3 2.47 -0.79 2.85; H4 2.30 1.01 2.98; C5 0.66 -0.14 3.85; H6 0.24 0.69 4.42; H7 0.46 -1.12 4.28; C8 -1.80 -0.95 2.51; H9 -2.58 -0.73 1.78; H10 -2.01 -0.65 3.54; C11 -0.87 -1.97 2.23; H12 -0.35 -2.51 3.02; H13 -1.01 -2.56 1.31; C14 1.50 3.26 4.21; H15 0.56 2.76 4.48; H16 1.45 4.30 4.56; H17 2.34 2.78 4.72; C18 1.79 3.30 2.72; O19 2.92 3.56 2.35; C20 0.65 3.13 1.71; H21 0.75 4.59 1.54; C22 -0.68 2.93 2.37; C23 -1.45 4.09 2.92; H24 -2.36 3.75 3.42; H25 -0.82 4.65 3.63; H26 -1.70 4.80 2.11; O27 -1.13 1.78 2.57; Ir(s) -0.88 -0.02 -0.76; Ir(s) 1.02 1.77 0.09; Ir(s) 1.56 -0.91 -0.06; Ir(s) 0.49 4.43 -0.07; H(l) 1.67 -2.47 2.39; H(l) 1.36 6.34 2.24; H(l) 4.63 2.70 1.41"}}, "notes": ["Ir(C2H4)2(acac)* is bound differently on the clean face (Ir to 2 Ir; C to 1 Ir (×3); H to 1 Ir; O to 1 Ir (×2)), so the two faces' values are of unlike states.", "The two faces' tops are bound in unlike ways, so their difference includes a change of path.", "In RPBE the reactant lies above the free molecule at this structure, so barriers and rates from that state mean little there."], "doubts": ["Some of these results are doubtful; see the notes after them."], "notes_on_the_results": {"doubts": ["On PET-MAD 16 of 112 starts of Ir(C2H4)2(acac)* on the clean face broke up, so it may split as it lands. Its state is only the lowest that stayed whole."]}, "run_times": ["a search for a fragment's layers with the learned potential PET-MAD (240 atoms): 7,688 s on 16 vCPUs (Intel Xeon).", "anneals by molecular dynamics, and relaxations with a learned potential, and not DFT (168 atoms): 104 s on one shared H100.", "relaxations with a learned potential, and not DFT (168 atoms): 2 s on one shared H100.", "rev-vdW-DF2 relaxation of a slab in our DFT code, 4 runs (168 atoms): 283 to 827 s each on 16 vCPUs (AMD EPYC, Intel Xeon).", "rev-vdW-DF2 single point on a slab in our DFT code, with a search for lower electronic states, 4 runs (168 to 195 atoms): 118 to 2,451 s each on 16 vCPUs (AMD EPYC, Intel Xeon).", "a search for a fragment's poses with the learned potential PET-MAD (147 atoms): 2,318 s on 16 vCPUs (AMD EPYC).", "a search for a step's saddles with the learned potential PET-MAD, 3 runs (147 to 195 atoms): 2,309 to 4,937 s each on 16 vCPUs (AMD EPYC, Intel Xeon).", "a search for a fragment's poses among spectators with the learned potential PET-MAD (195 atoms): 2,660 s on 16 vCPUs (AMD EPYC).", "rev-vdW-DF2 search for a saddle and its ends in our DFT code, with the learned potential PET-MAD choosing the steps, 2 runs (195 atoms): 4,092 to 9,760 s each on 16 vCPUs (Intel Xeon).", "r²SCAN+rVV10 single point on a slab in our DFT code, with a search for lower electronic states, 2 runs (168 to 195 atoms): 327 to 385 s each on 16 vCPUs (AMD EPYC).", "optB88-vdW single point on a slab in our DFT code, with a search for lower electronic states, 2 runs (168 to 195 atoms): 99 to 164 s each on 16 vCPUs (AMD EPYC, Intel Xeon).", "RPBE single point on a slab in our DFT code, with a search for lower electronic states, 2 runs (168 to 195 atoms): 97 to 135 s each on 16 vCPUs (Intel Xeon).", "rev-vdW-DF2 force constants of an adsorbate by finite differences in our DFT code, 5 runs (195 atoms): 1,584 to 4,878 s each on 16 vCPUs (AMD EPYC, Intel Xeon)."]}